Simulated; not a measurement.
{"formula": "YIrGe2", "space_group": "Immm", "property": "plasma frequency and Fermi velocity", "method": {"name": "r²SCAN", "program": "The DFT code and BoltzTraP2 26.3.1", "known_error": "In our tests on 28 metals, its plasma frequencies missed the measured ones by 13% in the median and were mostly too high, most of all in the magnets Fe and FeSn, at 1.7 and 2.6 times the measured."}, "notes": ["BoltzTraP2 interpolated the bands from 793 irreducible k-points. The sums over the Fermi surface are at 300 K, without spin–orbit coupling. The plasma frequency is Drude's, unscreened. All electrons are taken to have one mean free path λ, which isn't calculated. Correlations that make electrons heavier are left out."], "values": {"plasma_frequency_eV": 3.24, "rms_fermi_velocity_1e5_m_per_s": 5.21, "resistivity_times_mean_free_path_1e-16_ohm_m2": 26.2, "lowest_plasma_frequency_eV": 2.3, "highest_plasma_frequency_eV": 4.53, "resistivity_times_mean_free_path_along_best_axis_1e-16_ohm_m2": 13.4, "resistivity_times_mean_free_path_along_worst_axis_1e-16_ohm_m2": 53.0}, "structure": {"cell": {"a": 4.267, "b": 8.836, "c": 16.075}, "sites": [["Y", "4g", 0, 0.2396, 0], ["Y", "4i", 0, 0, 0.2058], ["Ir", "8l", 0, 0.2485, 0.3546], ["Ge", "4i", 0, 0, 0.4224], ["Ge", "4j", 0.5, 0, 0.0767], ["Ge", "8l", 0, 0.346, 0.201]], "relaxed_in": "r²SCAN", "starting_structure": "a calculated one from the Materials Project"}, "ground_state": {"method": "r²SCAN", "program": "dft", "energy_above_hull_meV_per_atom": 0, "magnetic_order": "none"}, "notes_on_the_results": {"notes": ["The plasma frequency is 4.53 eV along a, 2.37 along c and 2.30 along b, with a root mean square of 3.24. On their own k-mesh, these sums have 0.28 states per eV and atom at the Fermi level.", "The resistivity times λ is 13.4 × 10⁻¹⁶ Ω m² along a, 47.0 along c and 53.0 along b, with a harmonic mean of 26.2."]}, "run_times": {"this_property": ["r²SCAN single point with band energies, 7 runs (16 atoms, 160 k-points): from 14 s (bands at 60 k-points) to 67 s (bands at 793 k-points) on 16 vCPUs (AMD EPYC), summing to 4.1 min.", "BoltzTraP2, band interpolation and Boltzmann transport, 4 runs (16 atoms, 7 bands): from 4 s (60 irreducible k-points) to 8 s (793 irreducible k-points) on 4 vCPUs, summing to 22 s.", "Together these used 67 vCPU-minutes."]}}